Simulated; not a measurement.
{"material": "amorphous BNbO₄ on GaN", "family": "amorphous insulators on GaN and silicon carbide", "design": {"channel": "GaN", "host": "B", "guest": "Nb", "share": 0.5, "nitrogen": 0}, "what": "band alignment of amorphous BNbO₄ on GaN(0001)", "method": "The line-up is the mean of 10 stacks in r²SCAN, and the insulator's edges are the median of 6 vibrating cells in dielectric-dependent PBE0. All were quenched with the learned potential PET-MAD. The channel's edges are HSE06's, with spin–orbit coupling. The code is our DFT code, but for the channel's lattice and spin–orbit shift and the permittivity, which are VASP's. The interfaces are abrupt, with no interlayer. A stack has a gap if r²SCAN gives it over 0.3 eV at its one k-point. The others are averaged in, and the barriers are unsound if they are the majority. The optical permittivity is from r²SCAN in VASP.", "check_against_measurements": {"summary": "Barriers for holes were compared with 18 photoemission values from three groups, mostly of simple oxides on GaN. A change of insulator within one group's values was 0.63 eV off, against 1.03 eV for predicting no change, but among the metal oxides alone it was hardly better than predicting no change. Barriers for electrons failed the same check (1.6 eV off, no better than no change), and oxynitrides, the interface's own dipole and the other properties are unchecked.", "properties": {"barrier for holes": {"bar": "missed, with an error in a change of 0.63 eV, where 0.5 was allowed and predicting no change gives 1.03", "least_change_taken_as_resolved": "0.65 eV"}}, "failed": {"barrier for electrons": "an error in a change of 1.63 eV, against a bar of 0.50 and 1.60 for predicting no change"}}, "known_limit": "Against 12 measured cases on GaN and SiC, ten of this method's conduction edges were within about 0.8 eV, as often high as low. MgO's was about 3 eV too low, and that of an oxide of Al and Ti 1.5 eV too high. So a change in the barrier for electrons between insulators was no better than predicting none.", "caveats": ["By our own rule, a cell is partly crystallised if its cations' strongest Bragg peak is over half a perfect crystal's. Glassy ones have 0.15 to 0.4 of it, and some lie between.", "The hybrid's gaps of these glasses can miss those of real films by about 2 eV either way. Silica's is 9.9 eV against a measured 8.9 (Afanas'ev and Stesmans, 2000), and MgO's barriers on GaN are 2.3 eV for holes and 0.1 for electrons, against a measured 1.2 and 2.8 (Supardan and colleagues, 2019)."], "percent_of_stacks_with_a_gap": 100.0, "channel_gap_ev": 3.154, "values": {"electron_barrier_ev": 1.157, "hole_barrier_ev": 1.703, "insulator_gap_ev": 6.014}, "standard_errors_of_sampling": {"electron_barrier_ev": 0.124, "hole_barrier_ev": 0.12, "insulator_gap_ev": 0.095}, "partly_crystallised_but_counted_with_the_rest": {"stacks": "0 of 10", "cells_of_the_glass": "0 of 6"}, "definitions": "The barrier for holes is the channel's valence edge less the insulator's, and that for electrons is the insulator's conduction edge less the channel's. By our own rule, the glass's valence edge passes over one filled level for every 20 anions, which in oxides usually puts it 0.2 to 0.7 eV under the highest, and with nitrogen can put it further. Its conduction edge passes over up to as many empty levels that are spread over fewer than ten atoms.", "run_times": ["r²SCAN and HSE06 on the channel's crystal in our DFT code (4 atoms): 11 s on 16 vCPUs (Intel Xeon).", "melt, quench and vibrations of the glass with PET-MAD, 6 runs (108 atoms): 1,906 to 2,306 s each on 4 vCPUs (AMD EPYC).", "r²SCAN relaxation of the glass in our DFT code, 6 runs (108 atoms): 277 to 721 s each on 16 vCPUs (AMD EPYC, Intel Xeon).", "levels of the glass in our DFT code, once with HSE06 and twice with dielectric-dependent PBE0, 6 runs (108 atoms): 418 to 646 s each on 16 vCPUs (AMD EPYC, Intel Xeon).", "melt and quench of the insulator on the channel with PET-MAD, 10 runs (291 atoms): 758 to 3,425 s each on 16 vCPUs (AMD EPYC, Intel Xeon).", "r²SCAN relaxation of the stack in our DFT code, 10 runs (381 atoms): 578 to 895 s each on 16 vCPUs (Intel Xeon)."]}